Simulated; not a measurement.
{"formula": "KNaPtF6", "space_group": "P312", "property": "band gap", "method": {"name": "HSE06, without phonons or spin–orbit coupling, but for the values that name the coupling", "program": "dft", "known_error": "We have no test on such crystals, and in our tests on nine compounds of Pd, Pt or Ir without moments, none an oxide, fluoride or chloride, HSE06 missed the measured gap by 0.3 eV on average, either way."}, "notes": ["If this gap lies between the filled and the empty d levels of Pt, excitations within that shell can absorb light far below it.", "The change that spin–orbit coupling makes to the gap is from HSE06 made self-consistent with it."], "values": {"band_gap_eV": 5.07, "gap_type": "direct", "valence_top_at": "L", "conduction_bottom_at": "L", "least_direct_gap_eV": 5.07, "band_gap_with_spin_orbit_eV": 4.8, "least_direct_gap_with_spin_orbit_eV": 4.8}, "structure": {"cell": {"a": 5.666, "c": 5.498}, "sites": [["K", "1a", 0, 0, 0], ["Na", "1d", "1/3", "2/3", 0.5], ["Pt", "1f", "2/3", "1/3", 0.5], ["F", "6l", 0.386, 0.0454, 0.6987]], "relaxed_in": "r²SCAN", "starting_structure": "a calculated one from the Alexandria database"}, "ground_state": {"method": "r²SCAN", "program": "dft", "energy_above_hull_meV_per_atom": 20, "band_gap_eV": 3.37, "band_gap_with_spin_orbit_eV": 3.1, "magnetic_order": "none"}, "run_times": {"this_property": ["HSE06 single point with band energies, 2 runs (9 atoms): 9 s (3×3×3 k-mesh, bands at 2 k-points) and 13 s (4×4×4 k-mesh, bands at 1 k-point) on 16 vCPUs (AMD EPYC).", "HSE06+SOC single point with band energies (9 atoms, 3×3×3 k-mesh, bands at 2 k-points): 77 s on 16 vCPUs (AMD EPYC).", "Together these used 26 vCPU-minutes."]}}